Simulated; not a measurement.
{"material": "Fm-3m Au(111) on Fm-3m Ir₂P(111)", "family": "joints between two conductors", "design": {"substrate": "Ir2P", "film": "Au", "fit": 1}, "method": "One abrupt interface between two stoichiometric slabs in vacuum, at 0 K, with the film strained to the substrate. Indices are on the axes of each space group's standard setting. Each crystal was relaxed beforehand in r²SCAN+rVV10 in VASP. The learned potential PET-MAD ranked its faces and endings, and with D3 chose the arrangement, and but for magnetic metals and some other magnets set the film's thinning and inner displacements and each slab's far face, which DFT holds as they are. r²SCAN+rVV10 in our DFT code (PAW, 480 eV, dipole correction) relaxed up to 6 Å on each side of the interface, and the same atoms of each slab alone, for up to three pairs of endings. The values are those of the pair with the highest work of separation less the cost of its two cuts, which is the potential's less what the bare slabs gain in DFT.", "check_against_measurements": {"summary": "The works were compared with published values for 30 pairs. The 6 pairs of solid elements, whose values rest on estimated surface energies, were 0.27 J/m² off (root mean square), but the 24 of a metal on a carbide, nitride or boride, mostly measured as liquid drops and then raised by 28% (the median by which the solid metals' calculated surface energies exceed their liquids' measured surface tensions), were 1.3 J/m² too high on average, and their differences hardly beat predicting none (1.15 against 1.26 J/m²). The work functions of 41 faces, nearly all of elements, were 0.31 eV off, and 0.11 eV too low on average. Works between other compounds, and the distance, are unchecked. About a fifth of the library was added after this comparison: most of its magnets, ordered alloys and semimetals, every crystal of over 24 atoms, and those with Pr, Nd or a noble gas.", "properties": {"work of separation": {"bar": "missed, with an error in a change of 1.18 J/m², against a bar of 0.45 and 1.44 for predicting no change", "least_change_taken_as_resolved": "1.45 J/m²"}, "contact potential": {"bar": "missed, with an error in a change of 0.41 eV, against a bar of 0.30 and 0.82 for predicting no change", "least_change_taken_as_resolved": "0.45 eV"}}}, "warnings": ["Nothing tests how far the two crystals would react in time, or whether this interface could be grown. Other faces, endings or oxygen contents can give very different values."], "substrate": {"formula": "Ir2P", "space_group": "Fm-3m", "lattice_lengths_A": [5.531, 5.531, 5.531], "face": "(111)", "cells_in_the_ending": 1, "outer_planes_before_relaxing": "Ir, P at 0.8 Å, Ir at 1.6 Å", "on_the_relaxed_bare_face": "each element's outermost atom lies at a depth of 0.0 Å for Ir and 0.7 Å for P", "bare_work_function_eV": 5.05}, "film": {"formula": "Au", "space_group": "Fm-3m", "lattice_lengths_A": [4.112, 4.112, 4.112], "face": "(111)", "cells_in_the_ending": 1, "outer_planes_before_relaxing": "Au, Au at 2.4 Å", "note": "The lattice lengths are the unstrained crystal's, and the bare levels the strained film's.", "bare_work_function_eV": 5.23}, "fit": "7 cells of Au(111) on 4 of Ir₂P(111), with [3-1-2] along [10-1], in 53.0 Å² and 83 atoms; the film is strained by +1.7% and +1.7% in the plane and −2.3% along its normal", "values": {"work_of_separation_J_per_m2": 2.68, "shortest_distance_across_A": 2.58, "contact_potential_eV": 0.17}, "standard_errors": {}, "definitions": {"work_of_separation_J_per_m2": "The energy to part the interface into two relaxed slabs, with the film still strained.", "shortest_distance_across_A": "The shortest distance between an atom of the substrate and one of the film.", "contact_potential_eV": "The film's work function less the substrate's, on the bare faces that join."}, "search": ["the learned potential PET-MAD, with D3's dispersion, relaxed 32 placings, and has a work of separation of 2.76 J/m² for this one", "Ir₂P ends, before relaxing and in one cell of its face, in Ir, P at 0.8 Å, Ir at 1.6 Å"], "other_endings": [], "bonding": "shortest distance across 2.58 Å (Au–Ir, the film's atom first); contacts within 1.17 times their covalent radii and 0.7 Å of both atoms' shortest: Au–Ir 24.5 per nm² at 2.58–2.90 Å", "structure": {"cell_A": [[7.822, 0.0, 0.0], [-3.911, 6.774, 0.0], [0.0, 0.0, 35.84]], "symbols": "Ir P Ir Ir P Ir Ir P Ir Ir P Ir Ir P Ir Ir P Ir Ir P Ir Ir P Ir Ir P Ir Ir P Ir Ir P Ir Ir P Ir Ir P Ir Ir P Ir Ir P Ir Ir P Ir Au Au Au Au Au Au Au Au Au Au Au Au Au Au Au Au Au Au Au Au Au Au Au Au Au Au Au Au Au Au Au Au Au Au Au", "substrate_atoms": 48, "positions_from_the_learned_potential_A": [[0.0, 2.25, 6.64], [0.0, 6.77, 7.3], [1.96, 1.13, 8.2], [0.0, 6.77, 9.74], [1.96, 1.13, 10.56], [-0.0, 2.26, 11.35], [1.95, 1.13, 12.95], [-0.0, 2.26, 13.73], [0.01, 6.77, 14.55], [-0.01, 2.26, 16.11], [3.9, 6.76, 16.93], [1.95, 1.14, 17.63], [-1.95, 5.64, 6.64], [1.96, 3.38, 7.3], [0.0, 4.51, 8.2], [1.96, 3.39, 9.74], [0.0, 4.52, 10.56], [-1.96, 5.64, 11.35], [-0.0, 4.52, 12.94], [-1.96, 5.65, 13.73], [1.95, 3.39, 14.55], [-1.95, 5.65, 16.11], [5.86, 3.39, 16.89], [-0.03, 4.51, 17.74], [3.91, 2.25, 6.64], [-3.91, 6.77, 7.3], [5.87, 1.13, 8.2], [-3.91, 6.77, 9.74], [5.87, 1.13, 10.56], [3.91, 2.26, 11.35], [5.87, 1.13, 12.94], [3.91, 2.26, 13.73], [3.9, 6.77, 14.55], [3.91, 2.27, 16.11], [3.93, 0.0, 16.93], [5.87, 1.15, 17.74], [1.96, 5.64, 6.64], [-1.95, 3.38, 7.3], [3.91, 4.51, 8.2], [-1.95, 3.39, 9.74], [3.91, 4.52, 10.56], [1.96, 5.64, 11.35], [3.91, 4.52, 12.94], [1.95, 5.65, 13.73], [5.86, 3.39, 14.53], [1.95, 5.64, 16.14], [1.94, 3.41, 16.93], [3.94, 4.5, 17.74], [-1.35, 6.25, 29.2], [2.0, 1.09, 26.84], [-3.04, 6.57, 24.53], [-1.27, 6.19, 22.25], [1.98, 1.08, 20.19], [3.67, 5.28, 29.2], [7.03, 0.12, 26.84], [1.99, 5.61, 24.53], [3.69, 5.25, 22.14], [3.35, 6.51, 19.72], [-1.91, 3.35, 29.2], [-2.47, 4.96, 26.84], [4.23, 3.67, 24.53], [-1.92, 3.34, 22.17], [-2.03, 5.01, 19.77], [0.88, 4.32, 29.2], [0.32, 5.93, 26.84], [-0.8, 4.64, 24.53], [0.84, 4.3, 22.14], [0.52, 6.38, 19.73], [3.12, 2.38, 29.2], [2.56, 3.99, 26.84], [1.43, 2.7, 24.53], [3.11, 2.48, 22.26], [2.03, 3.96, 19.69], [5.35, 0.44, 29.2], [4.79, 2.06, 26.84], [3.67, 0.77, 24.53], [5.36, 0.47, 22.15], [4.49, 2.47, 19.76], [0.32, 1.41, 29.2], [-0.24, 3.02, 26.84], [6.46, 1.73, 24.53], [0.22, 1.37, 22.25], [-0.46, 2.6, 19.75]], "relaxed_positions_A": [[0.0, 2.25, 6.64], [0.0, 6.77, 7.3], [1.96, 1.13, 8.2], [0.0, 6.77, 9.74], [1.96, 1.13, 10.56], [0.0, 2.26, 11.35], [1.95, 1.13, 12.97], [0.0, 2.26, 13.73], [0.01, 6.77, 14.56], [-0.02, 2.27, 16.13], [3.9, 6.76, 16.93], [1.96, 1.13, 17.63], [-1.95, 5.64, 6.64], [1.96, 3.38, 7.3], [0.0, 4.51, 8.2], [1.96, 3.39, 9.74], [0.0, 4.52, 10.56], [-1.96, 5.64, 11.35], [0.0, 4.52, 12.95], [-1.96, 5.65, 13.73], [1.96, 3.4, 14.56], [-1.95, 5.63, 16.13], [5.87, 3.39, 16.88], [-0.04, 4.5, 17.82], [3.91, 2.25, 6.64], [-3.91, 6.77, 7.3], [5.87, 1.13, 8.2], [-3.91, 6.77, 9.74], [5.87, 1.13, 10.56], [3.91, 2.26, 11.35], [5.87, 1.13, 12.95], [3.91, 2.26, 13.73], [3.9, 6.77, 14.57], [3.93, 2.26, 16.13], [3.93, -0.0, 16.93], [5.88, 1.16, 17.82], [1.96, 5.64, 6.64], [-1.95, 3.38, 7.3], [3.91, 4.51, 8.2], [-1.95, 3.39, 9.74], [3.91, 4.52, 10.56], [1.96, 5.64, 11.35], [3.91, 4.52, 12.95], [1.96, 5.64, 13.74], [5.86, 3.39, 14.53], [1.96, 5.64, 16.19], [1.95, 3.4, 16.93], [3.95, 4.48, 17.82], [-1.36, 6.26, 29.22], [1.99, 1.1, 26.86], [-3.04, 6.58, 24.55], [-1.28, 6.21, 22.29], [1.98, 1.1, 20.21], [3.67, 5.29, 29.22], [7.02, 0.13, 26.86], [1.99, 5.61, 24.55], [3.7, 5.26, 22.2], [3.35, 6.51, 19.78], [-1.92, 3.36, 29.22], [-2.48, 4.97, 26.86], [4.22, 3.68, 24.55], [-1.93, 3.36, 22.19], [-2.02, 5.04, 19.8], [0.87, 4.32, 29.22], [0.31, 5.93, 26.86], [-0.81, 4.65, 24.55], [0.82, 4.3, 22.2], [0.52, 6.39, 19.79], [3.11, 2.39, 29.22], [2.55, 4.0, 26.86], [1.43, 2.71, 24.55], [3.1, 2.5, 22.29], [2.03, 3.98, 19.77], [5.34, 0.45, 29.22], [4.78, 2.06, 26.86], [3.66, 0.78, 24.55], [5.35, 0.51, 22.2], [4.47, 2.48, 19.79], [0.32, 1.42, 29.22], [-0.24, 3.03, 26.86], [6.46, 1.74, 24.55], [0.21, 1.38, 22.28], [-0.45, 2.6, 19.79]], "largest_force_eV_per_A": 0.024}, "run_times": ["structure search with the learned potential PET-MAD and D3 (83 atoms): 134 s on 16 vCPUs (AMD EPYC).", "r²SCAN+rVV10 relaxation of a slab in our DFT code, 3 runs (35 to 83 atoms): 81 to 473 s each on 16 vCPUs (Intel Xeon).", "r²SCAN+rVV10 single point of a slab in our DFT code, 3 runs (35 to 83 atoms): 86 to 581 s each on 16 vCPUs (Intel Xeon)."]}